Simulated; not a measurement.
{"formula": "YPd12In3", "space_group": "P4/mmm", "property": "orbital make-up of the electronic states", "method": {"name": "r²SCAN, with Löwdin's projections of the states", "program": "our DFT code", "known_error": "In our tests on 61 crystals, our DFT code and VASP agreed within 0.05 eV on a centre and 1 point on a share nine times in ten, but another choice of orbitals often changes a share by 10 to 60% of itself, and typically moves a centre by 0.1 eV, or by 0.3 for an early metal's d and 0.7 for a metal's p."}, "notes": ["Our DFT code projects the states on free atoms' orbitals, made orthogonal by Löwdin's method, and our own script averages over energy, so counts and shares are approximate.", "A shell's centre is the mean energy of the middle 80% of its filled states, over all its element's atoms, and its marks are the means around their 10% and 90% points. Its count includes its share of the bonds, so a formally empty shell has one too.", "Energies are from the Fermi level, and states are counted down to −12 eV, or −17 for Y 4d, In 5s and In 5p. A shell may have gaps between its marks, so its centre is a mean and needn't be a level. Weight in a distant band can pull a mark far out, and the centre too.", "Densities of states are of both spins, and are converged to about 5%, except beside narrow peaks and in dips. Those at the Fermi level are averaged over about 0.1 eV, so beside a steep edge they take in its tail.", "The rest of the states lies in shells that aren't named, such as most elements' outer s, or in no orbital, as between the atoms. Most metals' empty p shells aren't projected on, so their neighbours' counts and shares take in part of that weight.", "The d shell of Y is wide enough to take in part of the neighbours' states, so its weight in the filled states and at the Fermi level can be too high.", "These states are calculated without spin–orbit coupling, which would split In 5p."], "structure": {"cell": {"a": 4.035, "c": 16.011}, "sites": [["Y", "1a", 0, 0, 0], ["Pd", "1c", 0.5, 0.5, 0], ["Pd", "1d", 0.5, 0.5, 0.5], ["Pd", "2h", 0.5, 0.5, 0.2525], ["Pd", "4i", 0, 0.5, 0.1306], ["Pd", "4i", 0, 0.5, 0.3769], ["In", "1b", 0, 0, 0.5], ["In", "2g", 0, 0, 0.2549]], "relaxed_in": "r²SCAN", "starting_structure": "a calculated one from the Alexandria database"}, "values": {"filled_shells": {"Y 4d": {"electrons_per_atom": 2.0, "centre_eV": -2.67, "lower_mark_eV": -4.4, "upper_mark_eV": -0.6}, "Pd 4d": {"electrons_per_atom": 9.3, "centre_eV": -2.47, "lower_mark_eV": -4.1, "upper_mark_eV": -0.8}, "In 5s": {"electrons_per_atom": 1.1, "centre_eV": -5.83, "lower_mark_eV": -7.7, "upper_mark_eV": -0.5}, "In 5p": {"electrons_per_atom": 1.9, "centre_eV": -3.62, "lower_mark_eV": -5.5, "upper_mark_eV": -1.2}}, "states_at_the_fermi_level_per_eV_per_atom": 0.66, "mean_states_per_eV_per_atom_in_ranges_from_the_fermi_level": {"−1.5 to 0 eV": 1.32, "−0.3 to 0 eV": 0.97, "0 to 0.3 eV": 0.41, "0 to 1.5 eV": 0.23}, "shares_at_the_fermi_level_percent": {"Pd 4d": 74, "In 5s": 5, "In 5p": 5, "Y 4d": 3, "the rest": 13}, "states_at_the_fermi_level_per_eV_per_atom_of_its_element": {"Y 4d": 0.36, "Pd 4d": 0.65, "In 5s": 0.18, "In 5p": 0.17}}, "ground_state": {"method": "r²SCAN", "program": "our DFT code", "energy_above_hull_meV_per_atom": 23, "magnetic_order": "none"}, "notes_on_the_results": {"notes": ["Within 1.5 eV of the Fermi level the density of states, per eV and atom and averaged over about 0.1 eV, is highest (2.71) at the lower end of that range. Within 1.5 eV of the Fermi level it is lowest (0.13) at +0.70 eV."]}, "run_times": {"this_property": ["Our DFT code, r²SCAN single point with density of states (16 atoms, 243 k-points, 1,024-point k-mesh for the density of states): 22 s on 16 vCPUs (AMD EPYC)."]}}